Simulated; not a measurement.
{"formula": "Zn3Co2Al4O12", "space_group": "C2/m", "property": "Bader charges", "method": {"name": "r²SCAN+U (U = 2.3 eV on Co), with Bader's analysis of the density", "program": "our DFT code", "known_error": "In our tests on over 100 crystals, our DFT code's and VASP's mean charges of an element differed by 0.01 e in the median, and by about 0.3 e at most, in perchlorates, where our DFT code's match a calculation with all the electrons."}, "notes": ["Sites are numbered by element in the order of the structure's list, and are given only where an element's atoms differ by 0.05 e or more.", "A Bader charge is not an oxidation state: in a salt it's usually smaller, and in an alloy it also counts how the atoms share the space.", "Our own script averages the atoms' charges, and gives any maximum of the density on a bond between two like atoms of a non-metal or metalloid to those atoms.", "The remaining notes are on the crystal's structure and ground state.", "In a compound of low-spin Fe, Co or Ni without moments, the gap in r²SCAN+U can be too wide as well as too narrow."], "structure": {"cell": {"a": 18.954, "b": 5.699, "c": 8.071, "beta": 115.07}, "sites": [["Zn", "4i", 0.0837, 0, 0.7114], ["Zn", "4i", 0.2489, 0, 0.622], ["Zn", "4i", 0.4174, 0, 0.0456], ["Co", "2a", 0, 0, 0], ["Co", "2d", 0, 0.5, 0.5], ["Co", "4i", 0.3331, 0, 0.3334], ["Al", "4e", 0.25, 0.25, 0], ["Al", "4i", 0.1666, 0, 0.1664], ["Al", "8j", 0.0834, 0.2503, 0.3333], ["O", "4i", 0.0101, 0, 0.2481], ["O", "4i", 0.157, 0, 0.3928], ["O", "4i", 0.176, 0, 0.9399], ["O", "4i", 0.3233, 0, 0.0854], ["O", "4i", 0.343, 0, 0.5812], ["O", "4i", 0.4899, 0, 0.7274], ["O", "8j", 0.0842, 0.2234, 0.0986], ["O", "8j", 0.0834, 0.2762, 0.5679], ["O", "8j", 0.2489, 0.2234, 0.234]], "relaxed_in": "r²SCAN+U (U = 2.3 eV on Co)", "starting_structure": "a guess, made by putting other elements into another crystal's structure, and relaxing or resizing it with learned potentials"}, "values": {"mean_charges_e": {"Zn": 1.34, "Co": 1.5, "Al": 2.58, "O": -1.45}, "charges_of_unlike_sites_e": {"O1": -1.44, "O2": -1.62, "O3": -1.62, "O4": -1.45, "O5": -1.45, "O6": -1.45, "O7": -1.45, "O8": -1.27, "O9": -1.45}, "mean_basin_volumes_Å3": {"Zn": 10.1, "Co": 7.3, "Al": 3.2, "O": 11.6}}, "ground_state": {"method": "r²SCAN+U", "program": "our DFT code", "energy_above_hull_meV_per_atom": 0, "magnetic_order": "none"}, "run_times": {"this_property": ["Our DFT code, r²SCAN+U single point with Bader charges (42 atoms, 120 k-points): 44 s on 16 vCPUs (Intel Xeon)."]}}